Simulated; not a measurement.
{"formula": "Zr2FeCu", "space_group": "P4/mmm", "property": "plasma frequency and Fermi velocity", "method": {"name": "r²SCAN", "program": "The DFT code and BoltzTraP2 26.3.1", "known_error": "In our tests on 28 metals, its plasma frequencies missed the measured ones by 13% in the median and were mostly too high, most of all in the magnets Fe and FeSn, at 1.7 and 2.6 times the measured."}, "notes": ["BoltzTraP2 interpolated the bands from 273 irreducible k-points. The sums over the Fermi surface are at 300 K, without spin–orbit coupling. The plasma frequency is Drude's, unscreened. All electrons are taken to have one mean free path λ, which isn't calculated. Correlations that make electrons heavier are left out.", "These are the figures of the magnetic order that is given, and can change much with that order.", "The remaining notes are on the crystal's structure and ground state.", "r²SCAN puts the magnetic metals Cr, Fe and Co too low in energy beside many of their compounds, so one that has been made can seem unstable, most of all where that element is among its competing phases.", "r²SCAN can give a metal moments that are too large, or that the real one lacks, and can choose the wrong order."], "values": {"plasma_frequency_eV": 4.93, "rms_fermi_velocity_1e5_m_per_s": 4.39, "resistivity_times_mean_free_path_1e-16_ohm_m2": 9.86, "lowest_plasma_frequency_eV": 4.76, "highest_plasma_frequency_eV": 5.25, "resistivity_times_mean_free_path_along_best_axis_1e-16_ohm_m2": 8.5, "resistivity_times_mean_free_path_along_worst_axis_1e-16_ohm_m2": 10.7, "spin_polarisation_of_current_percent": 32}, "structure": {"cell": {"a": 4.559, "c": 3.265}, "sites": [["Zr", "2e", 0, 0.5, 0.5], ["Fe", "1a", 0, 0, 0], ["Cu", "1c", 0.5, 0.5, 0]], "relaxed_in": "r²SCAN", "starting_structure": "a calculated one from the Alexandria database"}, "ground_state": {"method": "r²SCAN", "program": "dft", "energy_above_hull_meV_per_atom": 88, "magnetic_order": "ferrimagnetic"}, "notes_on_the_results": {"notes": ["The plasma frequency is 4.76 eV in the ab plane and 5.25 along c, with a root mean square of 4.93.", "The resistivity times λ is 10.7 × 10⁻¹⁶ Ω m² in the ab plane and 8.50 along c, with a harmonic mean of 9.86.", "The mean plasma frequency is 4.01 eV for the majority spin and 2.87 eV for the minority spin, which add in squares. In these sums the two spins have 0.32 and 0.50 states per eV and atom, with root-mean-square velocities of 5.74 and 3.26 × 10⁵ m/s. With one relaxation time, the current's spin polarisation is 32%, in favour of the majority spin."]}, "run_times": {"this_property": ["r²SCAN single point with band energies, 3 runs (4 atoms, 3,168 k-points, spin-polarised): from 6 s (bands at 110 k-points) to 18 s (bands at 273 k-points) on 16 vCPUs, summing to 39 s.", "BoltzTraP2, band interpolation and Boltzmann transport, 2 runs (4 atoms, 9 bands): 10 s (273 irreducible k-points) and 11 s (110 irreducible k-points) on 4 vCPUs (AMD EPYC).", "Together these used 12 vCPU-minutes."]}}